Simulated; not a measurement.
{"formula": "Sr8PdAg2", "space_group": "C2/m", "property": "electric field gradients and quadrupole couplings", "method": {"name": "r²SCAN", "program": "our DFT code", "known_error": "In our tests on 74 crystals, 83 quadrupole couplings of various elements lay typically 10% from the measured ones, and within 25% four times in five, though small ones can be far off."}, "notes": ["The gradients are for atoms at rest. Vzz is the tensor's principal value of largest size. A coupling is the size of eQVzz/h, for the isotope's tabulated quadrupole moment Q (Stone, IAEA, INDC(NDS)-0833, 2021). A site's number counts its element's sites in the structure's order.", "The gradient at Pd is what is left of large parts that cancel. In our repeats of gradients over 0.3 × 10²¹ V/m² that passed our other checks, our DFT code's and VASP's sizes differed by over a quarter at 3 of 36 sites of Pd and 12 of 55 of Pt."], "caution": "Some of these results are doubtful; see the notes after them.", "structure": {"cell": {"a": 13.717, "b": 9.835, "c": 7.486, "beta": 107.91}, "sites": [["Sr", "4i", 0.1316, 0, 0.7479], ["Sr", "4i", 0.4189, 0, 0.2225], ["Sr", "8j", 0.144, 0.2049, 0.246], ["Pd", "2a", 0, 0, 0], ["Ag", "4i", 0.3167, 0, 0.5596]], "relaxed_in": "r²SCAN", "starting_structure": "a calculated one from the Alexandria database"}, "values": {"sites": {"Sr1": {"Vzz_1e21_V_per_m2": -6.07, "asymmetry": 0.02, "isotope": "87Sr", "quadrupole_coupling_size_MHz": 44.8, "highest_NQR_line_MHz": 7.46}, "Sr2": {"Vzz_1e21_V_per_m2": -2.69, "asymmetry": 0.93, "isotope": "87Sr", "quadrupole_coupling_size_MHz": 19.9, "highest_NQR_line_MHz": 3.06}, "Sr3": {"Vzz_1e21_V_per_m2": 3.7, "asymmetry": 0.97, "isotope": "87Sr", "quadrupole_coupling_size_MHz": 27.3, "highest_NQR_line_MHz": 4.18}, "Pd": {"Vzz_1e21_V_per_m2": -3.11, "asymmetry": 0.66, "Vzz_axis": "along b", "isotope": "105Pd", "quadrupole_coupling_size_MHz": 49.6, "highest_NQR_line_MHz": 13.9}, "Ag": {"Vzz_1e21_V_per_m2": -4.29, "asymmetry": 0.33}}}, "ground_state": {"method": "r²SCAN", "program": "our DFT code", "energy_above_hull_meV_per_atom": 34, "magnetic_order": "none"}, "notes_on_the_results": {"notes": ["At Pd, a coarser mesh of k-points changes the gradient by 8%.", "By Löwdin's projections, Pd's d orbitals hold 9.44 electrons, and dxy + dx²−y² − (dxz + dyz)/2 − dz² is −0.01, with z along the axis of Vzz. These counts move charge from anions to cations, so they compare only between sites with like neighbours, and to about 0.03 electron. A positive imbalance makes Vzz more positive, but uneven p orbitals, which aren't counted, often outweigh it.", "At Sr1, Sr2, Sr3 and Ag, a coarser mesh of k-points may change the gradient by up to a quarter, or by 0.04 × 10²¹ V/m² where it is small.", "Where the asymmetry is near 1, Vzz's sign and axis say little."]}, "run_times": {"this_property": ["Our DFT code, r²SCAN single point with electric field gradients, 2 runs (11 atoms): 13 s (175 k-points) and 27 s (441 k-points) on 16 vCPUs (AMD EPYC).", "Our DFT code, r²SCAN single point (11 atoms, 175 k-points): 21 s on 16 vCPUs (AMD EPYC).", "Together these used 16 vCPU-minutes."]}}